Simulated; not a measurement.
{"formula": "CrPd6In", "space_group": "P4/mmm", "property": "magnetic moments under pressure", "method": {"name": "r²SCAN, from cells of slightly less and more volume with the shape and atoms relaxed, at 0 K", "program": "dft", "known_error": "In our tests of r²SCAN on three strongly magnetic metals, the net moment's fall with pressure was within 12% of the measured one in two of them, but three times too small in YFe₂, and in 29 crystals whose d ln m/d ln V was 1 or more, another meta-GGA found no magnetic order in half, and typically differed by a factor of two in the rest."}, "notes": ["The remaining notes are on the crystal's structure and ground state.", "r²SCAN puts the magnetic metals Cr, Fe and Co too low in energy beside many of their compounds, so one that has been made can seem unstable, most of all where that element is among its competing phases.", "r²SCAN can give a metal moments that are too large, or that the real one lacks, and can choose the wrong order."], "structure": {"cell": {"a": 3.946, "c": 7.893}, "sites": [["Cr", "1a", 0, 0, 0], ["Pd", "1c", 0.5, 0.5, 0], ["Pd", "1d", 0.5, 0.5, 0.5], ["Pd", "4i", 0, 0.5, 0.2424], ["In", "1b", 0, 0, 0.5]], "relaxed_in": "r²SCAN", "starting_structure": "a calculated one from the Alexandria database"}, "values": {"log_moment_slope_with_log_volume": 0.68, "hydrostatic_bulk_modulus_GPa": 163}, "ground_state": {"method": "r²SCAN", "program": "dft", "energy_above_hull_meV_per_atom": 18, "magnetic_order": "antiferromagnetic"}, "notes_on_the_results": {"notes": ["With 2% less and more volume (steps of 0.02 in ln V), and the shape and atoms relaxed, in the same magnetic order, the pressure changes by +3.43 and −3.08 GPa, which is a bulk modulus of 163 GPa. Each 1% of volume changes a by 0.33% and c by 0.34%.", "The integral of the spin density's size, which is 0.50 μB per atom, changes by −1.40% when squeezed and by +1.33% when stretched, so d ln m/d ln V is 0.68."]}, "run_times": {"this_property": ["r²SCAN relaxation in a fixed cell, 7 runs (16 atoms, 392 k-points, spin-polarised): from 22 s (1 step) to 42 s (3 steps) on 16 vCPUs (AMD EPYC), summing to 3.4 min."]}}